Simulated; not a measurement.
{"formula": "TaSe2", "space_group": "R3m", "property": "electric field gradients and quadrupole couplings", "method": {"name": "r²SCAN+rVV10", "program": "dft", "known_error": "In our tests on 74 crystals, none a known magnet or with a U, 83 quadrupole couplings lay typically 10% from the measured ones, but small ones can be far off, and in four salts with nearly degenerate d orbitals Fe's Mössbauer splittings were mostly 1.6 to 3 times too large."}, "notes": ["The gradients are for atoms at rest. Vzz is the tensor's principal value of largest size. A coupling is the size of eQVzz/h, for the isotope's tabulated quadrupole moment Q (Stone, IAEA, INDC(NDS)-0833, 2021). A site's number counts its element's sites in the structure's order.", "Spin–orbit coupling is left out, which can move the gradients at and beside Ta. In our tests it moved some heavy elements' by next to nothing, and Bi's in Bi₂Se₃ by over half.", "The gradients are those of the magnetic state, whose order, uneven filling of the orbitals or slight distortion can give a site a gradient or an asymmetry that the structure's symmetry forbids. Where it makes a site's atoms differ, the largest is given. An NQR line leaves out the hyperfine field of that order, which would split it."], "caution": "Some of these results are doubtful; see the notes after them.", "structure": {"cell": {"a": 3.469, "c": 38.142}, "sites": [["Ta", "3a", 0, 0, 0], ["Ta", "3a", 0, 0, 0.1662], ["Se", "3a", 0, 0, 0.2903], ["Se", "3a", 0, 0, 0.4561], ["Se", "3a", 0, 0, 0.543], ["Se", "3a", 0, 0, 0.7097]], "relaxed_in": "r²SCAN+rVV10", "starting_structure": "a calculated one from the Materials Project"}, "values": {"sites": {"Ta1": {"Vzz_1e21_V_per_m2": -17.8, "asymmetry": 0.01, "Vzz_axis": "along c", "isotope": "181Ta", "quadrupole_coupling_size_MHz": 1365, "highest_NQR_line_MHz": 293}, "Ta2": {"Vzz_1e21_V_per_m2": -15.9, "asymmetry": 0.0, "Vzz_axis": "along c", "isotope": "181Ta", "quadrupole_coupling_size_MHz": 1216, "highest_NQR_line_MHz": 260}, "Se1": {"Vzz_1e21_V_per_m2": -2.06, "asymmetry": 0.03}, "Se2": {"Vzz_1e21_V_per_m2": -4.96, "asymmetry": 0.0}, "Se3": {"Vzz_1e21_V_per_m2": -5.2, "asymmetry": 0.0}, "Se4": {"Vzz_1e21_V_per_m2": -1.7, "asymmetry": 0.03}}}, "ground_state": {"method": "r²SCAN+rVV10", "program": "dft", "energy_above_hull_meV_per_atom": 9, "magnetic_order": "ferromagnetic"}, "notes_on_the_results": {"notes": ["By Löwdin's projections, Ta1's d orbitals hold 3.88 electrons, and dxy + dx²−y² − (dxz + dyz)/2 − dz² is −0.11, with z along the axis of Vzz; Ta2's d orbitals hold 3.88 electrons, and dxy + dx²−y² − (dxz + dyz)/2 − dz² is −0.01, with z along the axis of Vzz. These counts move charge from anions to cations, so they compare only between sites with like neighbours, and to about 0.03 electron. A positive imbalance makes Vzz more positive, but uneven p orbitals, which aren't counted, often outweigh it.", "At Se1, Se2, Se3 and Se4, a coarser mesh of k-points may change the gradient by up to a quarter, or by 0.04 × 10²¹ V/m² where it is small.", "The remaining notes are on the crystal's structure and ground state.", "The crystal lies 9 meV per atom above another structure of this formula, a measured one (COD 2310532) in space group P6_3/mmc.", "DFT often gives a metal weak moments that the real one lacks, so this one's may not be real.", "The ground state leaves out spin–orbit coupling, which is strong on Ta, and can change or remove the moments, and with them the order and any gap."]}, "run_times": {"this_property": ["r²SCAN+rVV10 single point with electric field gradients, 2 runs (6 atoms, spin-polarised): 2.0 min (1,620 k-points) and 4.5 min (3,456 k-points) on 16 vCPUs (AMD EPYC).", "r²SCAN+rVV10 single point (6 atoms, 720 k-points, spin-polarised): 59 s on 16 vCPUs (AMD EPYC).", "Together these used 2.0 vCPU-hours."]}}